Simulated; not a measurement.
{"formula": "ScRu3Al2", "space_group": "Cmmm", "property": "electric field gradients and quadrupole couplings", "method": {"name": "r²SCAN", "program": "dft", "known_error": "In our tests on 74 crystals, none a known magnet or with a U, 83 quadrupole couplings lay typically 10% from the measured ones, but small ones can be far off, and in four salts with nearly degenerate d orbitals Fe's Mössbauer splittings were mostly 1.6 to 3 times too large."}, "notes": ["The gradients are for atoms at rest. Vzz is the tensor's principal value of largest size. A coupling is the size of eQVzz/h, for the isotope's tabulated quadrupole moment Q (Stone, IAEA, INDC(NDS)-0833, 2021). A site's number counts its element's sites in the structure's order.", "The gradients are those of the magnetic state, whose order, uneven filling of the orbitals or slight distortion can give a site a gradient or an asymmetry that the structure's symmetry forbids. Where it makes a site's atoms differ, the largest is given. An NQR line leaves out the hyperfine field of that order, which would split it."], "caution": "Some of these results are doubtful; see the notes after them.", "structure": {"cell": {"a": 4.302, "b": 12.923, "c": 3.088}, "sites": [["Sc", "2a", 0, 0, 0], ["Ru", "2c", 0.5, 0, 0.5], ["Ru", "4j", 0, 0.1775, 0.5], ["Al", "4i", 0, 0.3367, 0]], "relaxed_in": "r²SCAN", "starting_structure": "a calculated one from the Alexandria database"}, "values": {"sites": {"Sc": {"Vzz_1e21_V_per_m2": 1.97, "asymmetry": 0.07, "isotope": "45Sc", "quadrupole_coupling_size_MHz": 10.5, "highest_NQR_line_MHz": 2.25}, "Ru1": {"Vzz_1e21_V_per_m2": 9.6, "asymmetry": 0.23, "isotope": "101Ru", "quadrupole_coupling_size_MHz": 107, "highest_NQR_line_MHz": 31.7}, "Ru2": {"Vzz_1e21_V_per_m2": -2.47, "asymmetry": 0.09, "isotope": "101Ru", "quadrupole_coupling_size_MHz": 27.5, "highest_NQR_line_MHz": 8.24}, "Al": {"Vzz_1e21_V_per_m2": -0.53, "asymmetry": 0.72, "Vzz_axis": "along b", "isotope": "27Al", "quadrupole_coupling_size_MHz": 1.9, "highest_NQR_line_MHz": 0.525}}}, "ground_state": {"method": "r²SCAN", "program": "dft", "energy_above_hull_meV_per_atom": 9, "magnetic_order": "ferromagnetic", "kind_of_order_is_decided_in_this_method": false}, "notes_on_the_results": {"notes": ["By Löwdin's projections, Al's p orbital along the axis of Vzz holds 0.76 electrons, and the two across it 0.73 each on average. These counts move charge from anions to cations, so they compare only between sites with like neighbours, and to about 0.03 electron. In our tests an imbalance of under 0.2 electron followed the gradient poorly.", "At Sc, Ru1 and Ru2, a coarser mesh of k-points may change the gradient by up to a quarter, or by 0.04 × 10²¹ V/m² where it is small.", "The remaining notes are on the crystal's structure and ground state.", "The magnetic order is undecided, since the lowest states are too close to rank with confidence. DFT often gives a metal weak moments that the real one lacks, so this one's may not be real."]}, "run_times": {"this_property": ["r²SCAN single point with electric field gradients, 2 runs (6 atoms, spin-polarised): 43 s (2,176 k-points) and 96 s (4,800 k-points) on 16 vCPUs (AMD EPYC).", "r²SCAN single point (6 atoms, 1,080 k-points, spin-polarised): 63 s on 4 vCPUs (AMD EPYC).", "Together these used 41 vCPU-minutes."]}}